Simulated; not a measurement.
{"formula": "Cu3Ti(PO4)4", "space_group": "Pm", "property": "orbital make-up of the electronic states", "method": {"name": "r²SCAN, with Löwdin's projections of the states", "program": "our DFT code", "known_error": "In our tests on 61 crystals, our DFT code and VASP agreed within 0.05 eV on a centre and 1 point on a share nine times in ten, but another choice of orbitals often changes a share by 10 to 60% of itself, and typically moves a centre by 0.1 eV, or by 0.3 for an early metal's d and 0.7 for a metal's p."}, "notes": ["Our DFT code projects the states on free atoms' orbitals, made orthogonal by Löwdin's method, and our own script averages over energy, so counts and shares are approximate.", "A shell's centre is the mean energy of the middle 80% of its filled states, over all its element's atoms, and its marks are the means around their 10% and 90% points. Its count includes its share of the bonds, so a formally empty shell has one too.", "What a shell has below the lowest energy that is counted, as in the 2s bands of N, O and F, is left out, so its count can be short.", "Energies are from the valence-band top, and states are counted down to −12 eV. A shell may have gaps between its marks, so its centre is a mean and needn't be a level. Weight in a distant band can pull a mark far out, and the centre too.", "The shares of the highest filled and the lowest empty state are means over any states that are degenerate with them. Those within 0.3 eV can differ, since a flatter band nearby can outweigh that state.", "The rest of the states lies in shells that aren't named, such as most elements' outer s, or in no orbital, as between the atoms. Most metals' empty p shells aren't projected on, so their neighbours' counts and shares take in part of that weight.", "The remaining notes are on the crystal's structure and ground state.", "r²SCAN can choose the wrong magnetic order, or give one to a crystal that really has none."], "caution": "The crystal's structure or ground state is in some doubt; see the notes after the results.", "structure": {"cell": {"a": 5.028, "b": 5.958, "c": 9.848, "beta": 91.3}, "sites": [["Cu", "1a", 0, 0, 0], ["Cu", "1a", 0.2621, 0, 0.4893], ["Cu", "1b", 0.5032, 0.5, 0.8809], ["Ti", "1b", 0.8541, 0.5, 0.4059], ["P", "1a", 0.436, 0, 0.8011], ["P", "1a", 0.8276, 0, 0.292], ["P", "1b", 0.3029, 0.5, 0.583], ["P", "1b", 0.9503, 0.5, 0.0775], ["O", "1a", 0.1285, 0, 0.3124], ["O", "1a", 0.1364, 0, 0.829], ["O", "1a", 0.4683, 0, 0.648], ["O", "1a", 0.7641, 0, 0.1388], ["O", "1b", 0.2683, 0.5, 0.7355], ["O", "1b", 0.5942, 0.5, 0.5475], ["O", "1b", 0.6481, 0.5, 0.0543], ["O", "1b", 1.0004, 0.5, 0.2338], ["O", "2c", 0.0916, 0.2991, 0.0141], ["O", "2c", 0.1385, 0.3088, 0.5122], ["O", "2c", 0.585, 0.1999, 0.8678], ["O", "2c", 0.6992, 0.2085, 0.36]], "relaxed_in": "r²SCAN", "starting_structure": "a calculated one from the Materials Project"}, "values": {"filled_shells": {"Cu 3d": {"electrons_per_atom": 9.1, "centre_eV": -2.41, "lower_mark_eV": -5.4, "upper_mark_eV": -0.7}, "Ti 3d": {"electrons_per_atom": 1.9, "centre_eV": -4.34, "lower_mark_eV": -7.5, "upper_mark_eV": -1.6}, "P 3p": {"electrons_per_atom": 1.0, "centre_eV": -5.69, "lower_mark_eV": -7.0, "upper_mark_eV": -2.6}, "O 2p": {"electrons_per_atom": 5.0, "centre_eV": -3.55, "lower_mark_eV": -7.1, "upper_mark_eV": -0.9}}, "shares_within_0.3_eV_of_the_valence_band_top_percent": {"O 2p": 64, "Cu 3d": 31, "Ti 3d": 1, "P 3p": 1, "the rest": 3}, "shares_within_0.3_eV_of_the_conduction_band_bottom_percent": {"O 2p": 48, "Cu 3d": 43, "P 3p": 2, "Ti 3d": 1, "the rest": 7}, "shares_of_the_highest_filled_state_percent": {"O 2p": 55, "Cu 3d": 38, "Ti 3d": 1, "P 3p": 1, "the rest": 4}, "shares_of_the_lowest_empty_state_percent": {"Cu 3d": 45, "O 2p": 42, "Ti 3d": 3, "P 3p": 2, "the rest": 8}}, "ground_state": {"method": "r²SCAN", "program": "our DFT code", "energy_above_hull_meV_per_atom": 75, "magnetic_order": "antiferromagnetic"}, "notes_on_the_results": {"notes": ["The remaining notes are on the crystal's structure and ground state.", "Without a U, the gap in r²SCAN of a compound with moments on an open d shell can be several times too narrow."]}, "run_times": {"this_property": ["Our DFT code, r²SCAN single point with density of states (48 atoms, 54 k-points, 330-point k-mesh for the density of states, spin-polarised): 6.8 min on 16 vCPUs (AMD EPYC)."]}}